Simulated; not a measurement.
{"formula": "Ca2Pt3AuGe4", "space_group": "P-4m2", "property": "orbital make-up of the electronic states", "method": {"name": "r²SCAN, with Löwdin's projections of the states", "program": "our DFT code", "known_error": "In our tests on 61 crystals, our DFT code and VASP agreed within 0.05 eV on a centre and 1 point on a share nine times in ten, but another choice of orbitals often changes a share by 10 to 60% of itself, and typically moves a centre by 0.1 eV, or by 0.3 for an early metal's d and 0.7 for a metal's p."}, "notes": ["Our DFT code projects the states on free atoms' orbitals, made orthogonal by Löwdin's method, and our own script averages over energy, so counts and shares are approximate.", "A shell's centre is the mean energy of the middle 80% of its filled states, over all its element's atoms, and its marks are the means around their 10% and 90% points. Its count includes its share of the bonds, so a formally empty shell has one too.", "Energies are from the Fermi level, and states are counted down to −12 eV, or −17 for Ge 4s and Ge 4p. A shell may have gaps between its marks, so its centre is a mean and needn't be a level. Weight in a distant band can pull a mark far out, and the centre too.", "Densities of states are of both spins, and are converged to about 5%, except beside narrow peaks and in dips. Those at the Fermi level are averaged over about 0.1 eV, so beside a steep edge they take in its tail.", "The rest of the states lies in shells that aren't named, such as most elements' outer s, or in no orbital, as between the atoms. Most metals' empty p shells aren't projected on, so their neighbours' counts and shares take in part of that weight.", "The empty d shell of Ca is projected on for the shares, and not for the counts.", "The d shell of Ca is wide enough to take in part of the neighbours' states, so its weight at the Fermi level can be too high.", "These states are calculated without spin–orbit coupling, which would split Au 5d and Pt 5d."], "structure": {"cell": {"a": 4.366, "c": 10.068}, "sites": [["Ca", "2g", 0, 0.5, 0.2533], ["Pt", "1a", 0, 0, 0], ["Pt", "2g", 0, 0.5, 0.6222], ["Au", "1b", 0.5, 0.5, 0], ["Ge", "1c", 0.5, 0.5, 0.5], ["Ge", "1d", 0, 0, 0.5], ["Ge", "2g", 0, 0.5, 0.8655]], "relaxed_in": "r²SCAN", "starting_structure": "a calculated one from the Alexandria database"}, "values": {"filled_shells": {"Pt 5d": {"electrons_per_atom": 9.0, "centre_eV": -3.92, "lower_mark_eV": -5.9, "upper_mark_eV": -1.9}, "Au 5d": {"electrons_per_atom": 9.6, "centre_eV": -5.39, "lower_mark_eV": -6.6, "upper_mark_eV": -3.4}, "Ge 4s": {"electrons_per_atom": 1.5, "centre_eV": -9.14, "lower_mark_eV": -11.2, "upper_mark_eV": -2.4}, "Ge 4p": {"electrons_per_atom": 3.1, "centre_eV": -3.8, "lower_mark_eV": -6.9, "upper_mark_eV": -0.6}}, "states_at_the_fermi_level_per_eV_per_atom": 0.37, "mean_states_per_eV_per_atom_in_ranges_from_the_fermi_level": {"−1.5 to 0 eV": 0.46, "−0.3 to 0 eV": 0.37, "0 to 0.3 eV": 0.41, "0 to 1.5 eV": 0.34}, "shares_at_the_fermi_level_percent": {"Ge 4p": 44, "Pt 5d": 21, "Ca 3d": 17, "Ge 4s": 5, "Au 5d": 4, "the rest": 9}, "states_at_the_fermi_level_per_eV_per_atom_of_its_element": {"Ca 3d": 0.31, "Pt 5d": 0.26, "Au 5d": 0.13, "Ge 4s": 0.043, "Ge 4p": 0.41}}, "ground_state": {"method": "r²SCAN", "program": "our DFT code", "energy_above_hull_meV_per_atom": 21, "magnetic_order": "none"}, "notes_on_the_results": {"notes": ["Within 1.5 eV of the Fermi level the density of states, per eV and atom and averaged over about 0.1 eV, is highest (0.54) at −1.00 eV. Within 1.5 eV of the Fermi level it is lowest (0.22) at the upper end of that range."]}, "run_times": {"this_property": ["Our DFT code, r²SCAN single point with density of states, 2 runs (10 atoms, 256 k-points, 1,575-point k-mesh for the density of states): 26 to 31 s each on 16 vCPUs (AMD EPYC).", "Of these, the runs added for the analysis of the shells (methods run: r²SCAN) used 6.9 vCPU-minutes.", "Of these, the runs added for the analysis of the Fermi level (methods run: r²SCAN) used 8.3 vCPU-minutes.", "A calculation may also rest on runs that weren't added for it."]}}